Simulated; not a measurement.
{"formula": "Ba4S3", "space_group": "R-3m", "property": "a calculation that gave no result", "of": {"calculation": "magnetocrystalline anisotropy", "settings": {"functional": "r2SCAN", "self-consistent": false}}, "method": {"name": "magnetocrystalline anisotropy, for the crystal as relaxed in r²SCAN+rVV10", "program": "dft"}, "notes": ["The remaining notes are on the crystal's structure and ground state.", "r²SCAN+rVV10 can give a metal moments that are too large, or that the real one lacks, and can choose the wrong order."], "caution": "The crystal's structure or ground state is in some doubt; see the notes after the results.", "structure": {"cell": {"a": 4.51, "c": 45.021}, "sites": [["Ba", "6c", 0, 0, 0.1214], ["Ba", "6c", 0, 0, 0.3736], ["S", "3a", 0, 0, 0], ["S", "6c", 0, 0, 0.2506]], "relaxed_in": "r²SCAN+rVV10", "starting_structure": "a calculated one from the Alexandria database"}, "ground_state": {"method": "r²SCAN+rVV10", "program": "dft", "energy_above_hull_meV_per_atom": 34, "magnetic_order": "ferromagnetic", "kind_of_order_is_decided_in_this_method": false}, "notes_on_the_results": {"notes": ["The anisotropy is not settled, since the spins' response to spin–orbit coupling could not be solved.", "The remaining notes are on the crystal's structure and ground state.", "The magnetic order is undecided, since no order with opposed spins was tried."]}, "run_times": {"this_calculation": ["r²SCAN single point with force-theorem magnetic anisotropy, stopped by an error (7 atoms, 128 k-points, spin-polarised): 26 s on 16 vCPUs (Intel Xeon)."]}}